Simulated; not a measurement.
{"formula": "Tl2PtCl6", "space_group": "Fm-3m", "property": "phonon spectrum", "method": {"name": "harmonic phonons by finite displacements in r²SCAN+rVV10", "program": "The DFT code for the forces and phonopy 4.13 for the interpolation, with our own scripts for the force constants and sums", "known_error": "In our tests of r²SCAN on insulators without moments, the highest optical frequency at Γ, without any longitudinal shift, was typically 1.3% from the measured one (91 crystals) and the entropy at 298 K 1.2% (62), with nine in ten within about 6 and 4%, but one soft polar mode was 30% too low."}, "notes": ["The force constants are from frozen waves at 6 distinct wavevectors, on a superlattice that is at least 19 Å across.", "The LO–TO splitting is from Born charges and ε∞ found by perturbation theory with r²SCAN.", "The sums over the modes are given whether or not the crystal survives to each temperature, and leave out anharmonicity and thermal expansion.", "An instability between the calculated wavevectors could be missed, as could a weak one to a uniform strain.", "The Debye temperature is that of a Debye spectrum with the same mean frequency, and can lie far from the usual one, which rests on the sound waves.", "The dispersion's lines are in the reciprocal axes of the conventional cell, and run from Γ up to the wave that doubles the primitive cell. A point with * is interpolated, which is least sure for the lowest branches, and can make a real mode imaginary. At ζ = 0 the longitudinal modes have their shift for that direction.", "The vibrations are calculated without spin–orbit coupling, which can shift them with such heavy atoms.", "The remaining notes are on the crystal's structure and ground state.", "In our tests on compounds of Rh, Ir, Pd, Pt or Au with oxygen or a halogen, the gap in r²SCAN+rVV10 was typically 30 to 50% narrower than HSE06's, which may itself be too wide."], "structure": {"cell": {"a": 9.694}, "sites": [["Tl", "8c", 0.25, 0.25, 0.25], ["Pt", "4a", 0, 0, 0], ["Cl", "24e", 0.2399, 0, 0]], "relaxed_in": "r²SCAN+rVV10", "starting_structure": "a measured one from the Crystallography Open Database"}, "values": {"has_imaginary_modes": false, "highest_frequency_cm-1": 350, "optical_frequencies_at_gamma_cm-1": [34, 34, 34, 43, 43, 43, 46, 46, 46, 150, 150, 150, 161, 161, 161, 181, 181, 181, 318, 318, 332, 332, 332, 350], "frequencies_at_zone_boundary_cm-1": {"L": [27, 27, 34, 34, 41, 47, 47, 50, 68, 68, 68, 74, 142, 153, 153, 158, 158, 170, 177, 177, 193, 321, 321, 322, 322, 344, 345], "X": [30, 30, 32, 39, 39, 49, 55, 55, 58, 74, 84, 84, 149, 149, 150, 154, 154, 177, 182, 182, 187, 318, 326, 327, 328, 328, 342]}, "dispersion_cm-1": {"(ζ, 0, 0)": {"ζ = 0": [0, 0, 0, 34, 34, 34, 43, 43, 46, 46, 46, 71, 150, 150, 150, 161, 161, 161, 181, 181, 183, 318, 318, 332, 332, 341, 350], "ζ = 1/2": [23, 23, 33, 37, 37, 39, 47, 48, 48, 67, 67, 73, 149, 149, 150, 158, 158, 169, 181, 181, 185, 318, 321, 330, 330, 334, 347], "ζ = 1": [30, 30, 32, 39, 39, 49, 55, 55, 58, 74, 84, 84, 149, 149, 150, 154, 154, 177, 182, 182, 187, 318, 326, 327, 328, 328, 342]}, "(ζ, ζ, 0)": {"ζ = 0": [0, 0, 0, 34, 34, 34, 43, 43, 46, 46, 46, 71, 150, 150, 150, 161, 161, 161, 181, 181, 183, 318, 318, 332, 332, 341, 350], "ζ = 1/2": [28, 28, 32, 36, 42, 46, 47, 55, 67, 68, 69, 70, 146, 149, 154, 159, 162, 165, 177, 184, 189, 320, 321, 322, 329, 339, 345], "ζ = 1": [30, 30, 32, 39, 39, 49, 55, 55, 58, 74, 84, 84, 149, 149, 150, 154, 154, 177, 182, 182, 187, 318, 326, 327, 328, 328, 342]}, "(ζ, ζ, ζ)": {"ζ = 0": [0, 0, 0, 34, 34, 34, 43, 43, 46, 46, 46, 71, 150, 150, 150, 161, 161, 161, 181, 181, 183, 318, 318, 332, 332, 341, 350], "ζ = 1/4*": [19, 19, 34, 34, 35, 38, 45, 45, 57, 58, 58, 72, 146, 151, 151, 160, 160, 166, 179, 179, 188, 319, 319, 327, 327, 341, 348], "ζ = 1/2": [27, 27, 34, 34, 41, 47, 47, 50, 68, 68, 68, 74, 142, 153, 153, 158, 158, 170, 177, 177, 193, 321, 321, 322, 322, 344, 345]}}, "density_of_states": {"bin_width_cm-1": 20, "percent_of_modes": [1, 16, 15, 12, 1, 0, 0, 17, 9, 8, 0, 0, 0, 0, 0, 3, 15, 5]}, "mean_frequency_cm-1": 150, "mean_frequency_by_element_cm-1": {"Tl": 38, "Pt": 155, "Cl": 186}, "debye_temperature_of_the_mean_frequency_K": 287, "widest_gap_cm-1": 125, "branch_groups": [{"branches": 12, "range_cm-1": [0, 84], "kinetic_energy_percent": {"Tl": 50, "Cl": 37, "Pt": 13}}, {"branches": 9, "range_cm-1": [142, 193], "kinetic_energy_percent": {"Cl": 93}}, {"branches": 6, "range_cm-1": [318, 350], "kinetic_energy_percent": {"Cl": 86, "Pt": 14}}], "zero_point_energy_meV_per_atom": 27.9, "vibrational_free_energy_meV_per_atom": {"50 K": 26, "100 K": 18, "200 K": -9, "298 K": -47, "600 K": -207, "1000 K": -479}, "vibrational_entropy_J_per_K_mol_atoms": {"50 K": 9.4, "100 K": 19.1, "200 K": 32.8, "298 K": 41.8, "600 K": 58.7, "1000 K": 71.3}, "isochoric_heat_capacity_J_per_K_mol_atoms": {"50 K": 11.1, "100 K": 17.0, "200 K": 21.9, "298 K": 23.4, "600 K": 24.5, "1000 K": 24.8}, "isochoric_specific_heat_at_298_K_J_per_g_K": 0.258, "mean_on_site_force_constant_N_per_m": {"Tl": 19, "Pt": 439, "Cl": 93}, "rms_displacement_along_one_axis_at_298_K_Å": {"Tl": 0.176, "Pt": 0.106, "Cl": 0.15}, "rms_displacement_along_one_axis_at_0_K_Å": {"Tl": 0.049, "Pt": 0.033, "Cl": 0.062}}, "ground_state": {"method": "r²SCAN+rVV10", "program": "dft", "energy_above_hull_meV_per_atom": 0, "magnetic_order": "none"}, "notes_on_the_results": {"notes": ["The optical frequencies at Γ are without the shift of the longitudinal modes, which takes none above the highest.", "The zone's boundary is listed only where a wave doubles the cell. The softest mode there has 68% of its kinetic energy on Tl, 16% on Cl and 16% on Pt, and moves the atoms mostly across the wavevector. Tl moves furthest."]}, "run_times": {"this_property": ["r²SCAN+rVV10 single point (9 atoms, 128 k-points): 10 s on 4 vCPUs (AMD EPYC).", "r²SCAN+rVV10 single point, 22 runs: from 10 s (9 atoms, 128 k-points) to 44 s (36 atoms, 32 k-points) on 16 vCPUs (AMD EPYC), summing to 9.5 min.", "r²SCAN DFPT permittivity and Born charges with their ground state (9 atoms, 4×4×4 k-mesh, further k-points of its own for the field's response): 31 s on 4 vCPUs (AMD EPYC).", "phonopy, phonon spectrum and thermal properties from given force constants (9 atoms): 2 s on 4 vCPUs (Intel Xeon).", "phonopy, phonon density of states from given force constants (9 atoms): 2 s on 4 vCPUs (Intel Xeon).", "phonopy, phonon dispersion from given force constants (9 atoms): 2 s on 4 vCPUs (Intel Xeon).", "Together these used 2.6 vCPU-hours."]}}